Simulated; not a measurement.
{"formula": "Co3Ni", "space_group": "P-6m2", "property": "Bader charges", "method": {"name": "r²SCAN, with Bader's analysis of the density", "program": "our DFT code", "known_error": "In our tests on over 100 crystals, our DFT code's and VASP's mean charges of an element differed by 0.01 e in the median, and by about 0.3 e at most, in perchlorates, where our DFT code's match a calculation with all the electrons."}, "notes": ["A Bader charge is not an oxidation state: in a salt it's usually smaller, and in an alloy it also counts how the atoms share the space.", "Our own script averages the atoms' charges, and gives any maximum of the density on a bond between two like atoms of a non-metal or metalloid to those atoms.", "Electrons between the atoms, as in an electride, count as an atom's unless the density has a maximum there.", "The remaining notes are on the crystal's structure and ground state.", "r²SCAN puts the magnetic metals Cr, Fe and Co too low in energy beside many of their compounds, so one that has been made can seem unstable, most of all where that element is among its competing phases.", "r²SCAN can give a metal moments that are too large, or that the real one lacks, and can choose the wrong order."], "caution": "The crystal's structure or ground state is in some doubt; see the notes after the results.", "structure": {"cell": {"a": 2.467, "c": 8.058}, "sites": [["Co", "1a", 0, 0, 0], ["Co", "2h", "1/3", "2/3", 0.2492], ["Ni", "1b", 0, 0, 0.5]], "relaxed_in": "r²SCAN", "starting_structure": "a calculated one from the Alexandria database"}, "values": {"mean_charges_e": {"Co": 0.04, "Ni": -0.11}, "mean_basin_volumes_Å3": {"Co": 10.6, "Ni": 10.8}}, "ground_state": {"method": "r²SCAN", "program": "our DFT code", "energy_above_hull_meV_per_atom": 26, "magnetic_order": "ferromagnetic"}, "notes_on_the_results": {"notes": ["The remaining notes are on the crystal's structure and ground state.", "The crystal lies 26 meV per atom above another structure of this formula, one from the Materials Project in space group P6_3/mmc."]}, "run_times": {"this_property": ["Our DFT code, r²SCAN single point with Bader charges (4 atoms, 6,561 k-points, spin-polarised): 2.3 min on 4 vCPUs (AMD EPYC)."]}}